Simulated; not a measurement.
{"formula": "AuAl2", "space_group": "Fm-3m", "property": "barrier to an atom's migration", "of": {"atom": "Al", "mechanism": "interstitial", "path": "the easiest"}, "method": {"name": "r²SCAN in a supercell, on paths from nudged elastic bands in the learned potential PET-MAD", "program": "The DFT code, with UPET 0.3.1 and ASE 3.30 for the paths"}, "notes": ["The barrier is the least energy, above the lowest form of one isolated interstitial, at which the hops that were found join into an endless path. The energy to make the interstitial, its binding to other defects, and zero-point motion are left out.", "The supercell has 48 atoms and repeats every 10.4 Å, with the crystal's lattice held. The interstitial is neutral, since the crystal is a metal.", "The potential's own values, the hops' lengths and the size corrections come from structures that the learned potential PET-MAD relaxed and DFT didn't. The potential was trained on r²SCAN.", "Each energy has its own size correction, for the strain between the defect and its periodic copies, which the potential finds in a cell of 192 atoms.", "Fixed settings of the search for hops, unless a run says otherwise: BFGS relaxes the defect's forms to 0.015 eV/Å or for 150 steps, whichever comes first. A band starts with 5 to 9 images between its ends, and has springs of 1 eV/Å² and the improved tangent. FIRE moves it to 0.3 eV/Å or for 25 steps, and then, with its top image climbing and looser limits for the others, to 0.04 eV/Å or for 80 steps. A band that passes a resting place is split there. A top image that hasn't settled is then moved on its own, by BFGS. A hop is given up if its ends relax to other places, if over 0.12 eV/Å is left on its top image, or if an atom jumps over 2.2 Å between images. In a larger cell BFGS relaxes each form and saddle to 0.01 eV/Å or for 110 steps, with a saddle kept from moving along its band. Any band still running 120 minutes into the search is stopped, and so is any relaxation at 180 minutes.", "Fixed settings of DFT's correction of a hop: it takes up to 10 quasi-Newton steps, which start from the potential's force constants and move no atom over 0.2 Å. They end once the next is predicted to change the energy by under 0.02 eV, or 0.06 after the last that is allowed, and that change is added. A saddle whose first forces reach 0.15 eV/Å (rms) is also tested by a step off it.", "The values leave out spin–orbit coupling."], "caution": "Some of these results are doubtful; see the notes after them.", "values": {"barrier_eV": 1.26, "path_crosses_the_crystal": "in all three directions", "hops_calculated_in_DFT": [{"between": "two like interstitial sites", "atoms_move_by_Å": [2.6, 2.6], "saddle_above_the_lowest_form_eV": 1.26}], "neighbours_of_the_atom_that_moves_farthest": {"at_the_limiting_saddle": "3 Au at 2.56 to 2.60 Å and 5 Al at 2.60 to 3.03 Å", "nearest_other_atom_there": "Al at 3.07 Å", "nearest_Au_there_had_they_not_moved": "2.54 to 2.61 Å", "nearest_Au_when_it_is_on_its_lattice_site": "4 at 2.60 Å"}, "size_correction_in_the_barrier_eV": 0.03, "by_the_learned_potential_alone": {"barrier_eV": 1.3, "energies_along_the_limiting_hop_without_size_correction_eV": [0.0, 0.42, 1.06, 1.27, 1.07, 0.44, 0.0], "limiting_hop_bows_by_Å": 0.0}}, "structure": {"cell": {"a": 6.01}, "sites": [["Au", "4a", 0, 0, 0], ["Al", "8c", 0.25, 0.25, 0.25]], "relaxed_in": "r²SCAN", "starting_structure": "a measured one from the Crystallography Open Database"}, "ground_state": {"method": "r²SCAN", "program": "dft", "energy_above_hull_meV_per_atom": 0, "magnetic_order": "none"}, "notes_on_the_results": {"notes": ["As the potential relaxes it, without DFT, the interstitial is at (0.00, 0.00, 0.50), with 8 Al at 2.71 Å and 6 Au at 2.97 Å.", "For the interstitial, DFT's energy is that of a structure which the potential relaxed and DFT didn't, since DFT's forces on it were already small.", "On the potential's interstitial and saddle, r²SCAN found forces of 0.07 eV/Å (rms). Relaxing the saddle in r²SCAN moved atoms by up to 0.04 Å. That took 1 step for the saddle.", "In the supercell the potential has 1.27 eV for the saddle that limits its own easiest path, and on the same structures, with no atom moved, a second potential, PET-OMat, has 0.90 eV.", "The search follows a limited number of forms and hops, and can miss a lower path. Of 2 candidate hops, 1 was followed to a saddle."]}, "run_times": {"this_property": ["The learned potential PET-MAD, relaxations and nudged elastic bands for an interstitial's hops (49 atoms, at least 1 path, minima and saddles relaxed again with 193 atoms): 62 s on 16 vCPUs (AMD EPYC).", "The learned potential PET-MAD, finite-difference Hessian to precondition DFT's steps, 2 runs (49 atoms): 43 to 50 s each on 4 vCPUs (AMD EPYC).", "r²SCAN single point, 3 runs (49 atoms, 4×4×4 k-mesh): 15 to 35 s each on 16 vCPUs (AMD EPYC), summing to 78 s.", "Together these used 44 vCPU-minutes."]}}